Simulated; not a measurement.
{"formula": "Y5AlS4", "space_group": "I4/m", "property": "plasma frequency and Fermi velocity", "method": {"name": "r²SCAN", "program": "The DFT code and BoltzTraP2 26.3.1", "known_error": "In our tests on 28 metals, its plasma frequencies missed the measured ones by 13% in the median and were mostly too high, most of all in the magnets Fe and FeSn, at 1.7 and 2.6 times the measured."}, "notes": ["BoltzTraP2 interpolated the bands from 168 irreducible k-points. The sums over the Fermi surface are at 300 K, without spin–orbit coupling. The plasma frequency is Drude's, unscreened. All electrons are taken to have one mean free path λ, which isn't calculated. Correlations that make electrons heavier are left out."], "values": {"plasma_frequency_eV": 3.74, "rms_fermi_velocity_1e5_m_per_s": 6.42, "resistivity_times_mean_free_path_1e-16_ohm_m2": 23.0, "lowest_plasma_frequency_eV": 3.45, "highest_plasma_frequency_eV": 4.28, "resistivity_times_mean_free_path_along_best_axis_1e-16_ohm_m2": 18.1, "resistivity_times_mean_free_path_along_worst_axis_1e-16_ohm_m2": 26.6}, "structure": {"cell": {"a": 8.93, "c": 5.628}, "sites": [["Y", "2a", 0, 0, 0], ["Y", "8h", 0.1968, 0.399, 0], ["Al", "2b", 0, 0, 0.5], ["S", "8h", 0.1003, 0.697, 0]], "relaxed_in": "r²SCAN", "starting_structure": "a calculated one from the Alexandria database"}, "ground_state": {"method": "r²SCAN", "program": "dft", "energy_above_hull_meV_per_atom": 34, "magnetic_order": "none"}, "notes_on_the_results": {"notes": ["The plasma frequency is 3.45 eV in the ab plane and 4.28 along c, with a root mean square of 3.74. On their own k-mesh, these sums have 0.29 states per eV and atom at the Fermi level.", "The resistivity times λ is 26.6 × 10⁻¹⁶ Ω m² in the ab plane and 18.1 along c, with a harmonic mean of 23.0."]}, "run_times": {"this_property": ["r²SCAN single point with band energies, 3 runs (10 atoms, 256 k-points): from 8 s (bands at 50 k-points) to 9 s (bands at 320 k-points) on 16 vCPUs (AMD EPYC), summing to 25 s.", "BoltzTraP2, band interpolation and Boltzmann transport, 2 runs (10 atoms, 6 bands): 7 s (50 irreducible k-points) and 7 s (168 irreducible k-points) on 4 vCPUs (AMD EPYC).", "Together these used 7.6 vCPU-minutes."]}}